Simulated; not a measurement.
{"fragment": "I", "formula": "I", "covered_by": "acac*, 4 in the cell, or 2.6 a nm²", "abbreviations": {"acac": "acetylacetonate, C5H7O2"}, "face": "CoSi(100)", "about": "Part of a network of reactions for the thermal atomic layer deposition of CoSi on itself. The slab was cut from the crystal at rev-vdW-DF2's lattice (a = 4.419 Å), and is 7.5 Å thick, with its lowest 50% of atoms held and Co and Si outermost. In rev-vdW-DF2 it had the lowest surface energy, by only 1 to 3%, of 29 endings of 6 low-index faces that aren't polar, each in its smallest cell, at chemical potentials midway between those of the film's equilibria with its two neighbouring solids. In rev-vdW-DF2's tests of this slab with Cl, CO and an adatom, a finer k-mesh than the energies' moved an energy of adsorption by up to 0.008 eV (0.5%), a wider cell (where the site was the same) by 0.005 eV (0.3%), and more held layers by 0.01 eV (0.7%), where the percentages are of those energies' mean size. The clean slab has no moment in rev-vdW-DF2, but r²SCAN+rVV10 has a magnetic state that is 20 meV an atom lower, which isn't used.", "method": "Plane-wave PAW DFT in our DFT code. rev-vdW-DF2 made the structures and vibrations, from starts that learned potentials proposed, and r²SCAN+rVV10, optB88-vdW and RPBE are single points on those structures. optB88-vdW is close kin to rev-vdW-DF2, so their agreement shows little. RPBE has no dispersion, so it binds large fragments too weakly, to the slab and to each other. A star marks what is adsorbed. Energies are electronic, with no zero-point energy unless they say so. PET-MAD ran with D3 dispersion. The slab is Co64Si64, with its lowest 64 atoms held, in a cell of 1.56 nm² by 25 Å, with a dipole correction. Its k-mesh is 2×2 shifted for structures and 2×2 shifted for energies, which are extrapolated from a Gaussian smearing of 0.2 eV. Each energy had a search for lower electronic states. rev-vdW-DF2's also tested for a magnet, and the other methods have spin only where it found one. In a bond or a structure the slab's atoms are marked (s) and the layer's (l), and z is from the slab's highest atom under the layer alone. Atoms count as bonded within 1.22 times the sum of their covalent radii plus 0.1 Å, and hollows of different stacking aren't told apart. Wavenumbers are with the slab held still, so by the reduced mass the stretch of a bond to one of its atoms is too low, by up to about half where that atom is much the lighter. The layer is held still too, so the stretch of a heavy atom's bond to one of its light atoms can be several times too low. The layer's copies are spectators, and whatever the equation names is added to them. Every structure has that same count, which stay whole on the slab but are arranged anew, and its energy is taken against the layer alone, as its own search arranged it, which needn't be the lowest way. What is added can squeeze the spectators into the rest of a small cell, which can cost more than on a wide face at this coverage. Only a metal atom that is added, bare or in a complex, may bond to spectators, and not if one of its ligands is their like. Any other bond to one counts as another species, and so as another step. Whether such a layer would form, or last at a process's temperature, isn't tested here.", "the_layer_alone_in_rev-vdW-DF2": {"copies_by_their_bonds": {"C to 1 Co (×3); O to 1 Si (×2)": 1, "C to 1 Co (×2); O to 1 Si (×2)": 1, "C to 1 Co; C to 1 Co and 1 Si; O to 1 Si (×2)": 1, "O to 1 Co; O to 1 Si": 1}}, "known_errors": ["Against 9 binding energies of H, O and small molecules on Ru, Rh and Ir, derived from measurements, the mean absolute error was 0.33 eV (29% of the mean size) in rev-vdW-DF2, 0.49 (43%) in r²SCAN+rVV10, 0.33 (29%) in optB88-vdW and 0.29 (25%) in RPBE. In rev-vdW-DF2, all of them were too strong. RPBE's error is mostly that of NH₃ and two alkanes, which it binds too weakly or not at all. In rev-vdW-DF2, 7 differences between them of over 0.2 eV (0.61 on average) were 25% off, and 100% had the right sign. So rev-vdW-DF2 missed our pass mark (0.2 eV and 25%, with differences under 50% off and 85% right in sign). Trends between faces are barely tested. No measured case had a halogen, a precursor or a large ligand, or was on Mo or a compound.", "That check is of clean faces. Among spectators only two values were checked, water's binding among O on Ru and CO's barrier to burning among O on Rh (with 0.44 of a layer, against the measured 0.5), and the mean absolute error was 0.18 eV (20% of the mean size) in rev-vdW-DF2, 0.33 (37%) in r²SCAN+rVV10, 0.18 (21%) in optB88-vdW and 0.27 (30%) in RPBE. These are too few for a pass.", "A lower arrangement may exist. A fragment that is no step's reactant has seldom had such a start.", "Of 161 random states and tops on covered faces, a search twice as long from another seed found one lower by over 0.1 eV for 29 (18%), by 1.12 eV at most, and only a higher one for 25. It found one for 1 of the 2 that had none.", "In 14 random cases with no spin in the narrower cells, VASP's r²SCAN+rVV10 gave the saddles' heights over their two ends within 0.008 eV of this program's on average (1.0% of their mean size), and 0.04 eV at worst."], "search": "The learned potential PET-MAD relaxed 72 starts, and then 32 changes to the lowest. Another learned potential relaxed the lowest again. DFT relaxed 4 of the proposed structures.", "reaction": "I(g) → I*", "its_energy_eV": {"covered": {"rev-vdW-DF2": -2.24, "r²SCAN+rVV10": -2.27, "optB88-vdW": -2.39, "RPBE": -1.71, "range": "0.68 eV, 32% of their mean size (0.15 eV without RPBE)", "signs": "agree"}, "clean": {"rev-vdW-DF2": -2.7, "r²SCAN+rVV10": -2.79, "optB88-vdW": -2.69, "RPBE": -2.19}}, "rise_from_the_clean_face_eV": {"rev-vdW-DF2": 0.47, "r²SCAN+rVV10": 0.52, "optB88-vdW": 0.29, "RPBE": 0.48, "range": "0.23 eV, 52% of their mean size (0.23 eV without RPBE)", "signs": "agree"}, "in_rev-vdW-DF2": {"bonded": "I to 1 Co and 1 Si", "bonded_on_the_clean_face": "I to 1 Co and 1 Si", "bonds_to_the_slab_Å": {"I1–Co(s)": [2.59], "I1–Si(s)": [3.11]}, "bader_charge_e": -0.4, "work_function_eV": {"the_layer_alone": 3.63, "with_it": 3.72}, "wavenumbers_cm-1": "45 56 107", "to_the_nearest_spectators_Å": ["I1–H(l) 3.07", "I1–H(l) 3.25", "I1–H(l) 3.40"], "structure_Å": "I1 0.00 0.00 2.38; Si(s) -1.47 0.93 -0.19; Co(s) 0.66 -0.11 -0.11; H(l) 1.84 -1.77 4.08; H(l) -0.95 3.04 3.03; H(l) -3.05 -0.49 3.80"}, "notes": ["Some of the clean face's values are from a cell of another width."], "run_times": ["a search for a fragment's layers with the learned potential PET-MAD (268 atoms): 9,609 s on 16 vCPUs (AMD EPYC).", "anneals by molecular dynamics, and relaxations with a learned potential, and not DFT (184 atoms): 136 s on one shared H100.", "relaxations with a learned potential, and not DFT, 2 runs (184 to 185 atoms): 2 to 3 s each on one shared H100.", "rev-vdW-DF2 relaxation of a slab in our DFT code, 9 runs (184 to 185 atoms): 394 to 984 s each on 16 vCPUs (AMD EPYC, Intel Xeon).", "rev-vdW-DF2 single point on a slab in our DFT code, with a search for lower electronic states, 4 runs (184 to 185 atoms): 63 to 2,833 s each on 16 vCPUs (AMD EPYC).", "a search for a fragment's poses with the learned potential PET-MAD (129 atoms): 122 s on 16 vCPUs (Intel Xeon).", "a search for a fragment's poses among spectators with the learned potential PET-MAD (185 atoms): 1,017 s on 16 vCPUs (AMD EPYC).", "r²SCAN+rVV10 single point on a slab in our DFT code, with a search for lower electronic states, 2 runs (184 to 185 atoms): 225 to 236 s each on 16 vCPUs (AMD EPYC).", "optB88-vdW single point on a slab in our DFT code, with a search for lower electronic states, 2 runs (184 to 185 atoms): 60 to 78 s each on 16 vCPUs (AMD EPYC).", "RPBE single point on a slab in our DFT code, with a search for lower electronic states, 2 runs (184 to 185 atoms): 72 to 103 s each on 16 vCPUs (AMD EPYC, Intel Xeon).", "rev-vdW-DF2 force constants of an adsorbate by finite differences in our DFT code (185 atoms): 190 s on 16 vCPUs (AMD EPYC)."]}